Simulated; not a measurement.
{"formula": "Li7NpS6", "space_group": "R3", "property": "electric field gradients and quadrupole couplings", "method": {"name": "r²SCAN", "program": "dft", "known_error": "In our tests on 74 crystals, none a known magnet or with a U, 83 quadrupole couplings lay typically 10% from the measured ones, but small ones can be far off, and in four salts with nearly degenerate d orbitals Fe's Mössbauer splittings were mostly 1.6 to 3 times too large."}, "notes": ["The gradients are for atoms at rest. Vzz is the tensor's principal value of largest size. A coupling is the size of eQVzz/h, for the isotope's tabulated quadrupole moment Q (Stone, IAEA, INDC(NDS)-0833, 2021). A site's number counts its element's sites in the structure's order.", "Spin–orbit coupling is left out, which can move the gradients at and beside Np. In our tests it moved some heavy elements' by next to nothing, and Bi's in Bi₂Se₃ by over half.", "The gradients are those of the magnetic state, whose order, uneven filling of the orbitals or slight distortion can give a site a gradient or an asymmetry that the structure's symmetry forbids. Where it makes a site's atoms differ, the largest is given. An NQR line leaves out the hyperfine field of that order, which would split it.", "The remaining notes are on the crystal's structure and ground state.", "A partly filled 5f shell has several states in r²SCAN, and a calculation can end in one that is up to 0.1 eV per atom above the lowest, with another gap and another ranking of the magnetic orders.", "The ground state's moments on neptunium are the spins alone, without the orbital moments that spin–orbit coupling brings. The real moments on neptunium, and their order, may be quite different, or they may vanish.", "r²SCAN puts the filled 5f levels of neptunium too high and the empty ones too low, so the real gap may be much wider than r²SCAN's.", "With spin–orbit coupling a gap in r²SCAN is usually too narrow, so it needn't be nearer the real one than the gap without.", "r²SCAN can choose the wrong magnetic order, or give one to a crystal that really has none."], "caution": "Some of these results are doubtful; see the notes after them.", "values": {"sites": {"Li1": {"Vzz_1e21_V_per_m2": 0.029, "asymmetry": 0.0, "Vzz_axis": "along c", "isotope": "7Li", "quadrupole_coupling_size_MHz": 0.028, "highest_NQR_line_MHz": 0.014}, "Li2": {"Vzz_1e21_V_per_m2": -0.047, "asymmetry": 0.39, "Vzz_axis": "at 26° to its shortest bond (to S)", "isotope": "7Li", "quadrupole_coupling_size_MHz": 0.046, "highest_NQR_line_MHz": 0.023}, "Li3": {"Vzz_1e21_V_per_m2": -0.046, "asymmetry": 0.94, "Vzz_axis": "at 26° to its shortest bond (to S)", "isotope": "7Li", "quadrupole_coupling_size_MHz": 0.044, "highest_NQR_line_MHz": 0.025}, "Np": {"Vzz_1e21_V_per_m2": null}, "S1": {"Vzz_1e21_V_per_m2": -1.39, "asymmetry": 0.71, "isotope": "33S", "quadrupole_coupling_size_MHz": 2.33, "highest_NQR_line_MHz": 1.26}, "S2": {"Vzz_1e21_V_per_m2": 1.66, "asymmetry": 0.73, "isotope": "33S", "quadrupole_coupling_size_MHz": 2.78, "highest_NQR_line_MHz": 1.51}}}, "structure": {"cell": {"a": 6.924, "c": 18.741}, "sites": [["Li", "3a", 0, 0, 0], ["Li", "9b", 0.0049, 0.7096, 0.5545], ["Li", "9b", 0.0091, 0.3691, 0.458], ["Np", "3a", 0, 0, 0.3396], ["S", "9b", 0.034, 0.6766, 0.0886], ["S", "9b", 0.0401, 0.3428, 0.9243]], "relaxed_in": "r²SCAN", "starting_structure": "a calculated one from the Alexandria database"}, "ground_state": {"method": "r²SCAN", "program": "dft", "energy_above_hull_meV_per_atom": 58, "magnetic_order": "ferromagnetic", "kind_of_order_is_decided_in_this_method": false}, "notes_on_the_results": {"notes": ["In 10²¹ V/m², Vzz comes out as +1.2 (asymmetry 0.00) at Np. That isn't given as a value, since the f shell may be partly filled, and this calculation can't be relied on for which of its orbitals are filled.", "Where the asymmetry is near 1, Vzz's sign and axis say little.", "The remaining notes are on the crystal's structure and ground state.", "The magnetic order is undecided, since the lowest states are too close to rank with confidence.", "The gap depends on the order: in r²SCAN and on the same k-points, another state, with opposed spins and no net moment, has a gap that is 0.06 eV wider."]}, "run_times": {"this_property": ["r²SCAN single point with electric field gradients (14 atoms, 200 k-points, spin-polarised): 47 s on 16 vCPUs (Intel Xeon)."]}}